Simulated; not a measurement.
{"formula": "CsSn", "space_group": "P-43n", "property": "relaxed structure and formation energy", "method": {"name": "r²SCAN", "program": "dft", "known_error": "On alloys and other crystals with few anions or none in our tests, it missed measured formation enthalpies by 0.05 eV per atom and volumes by 1.5% on average. Its competing phases and elements may have used any of our builds. Put on one zero, their energies agreed within 0.13 meV per atom in nine of ten, but about one magnetic run in fifty ended in another state."}, "notes": ["A learned potential took the relaxation's first steps, and DFT finished it. No distortion of lower symmetry was looked for, except any that an order of spins or orbitals brings, so the crystal may be unstable against one.", "The values with spin–orbit coupling rest on a further run, with no atom moved. All the others leave it out.", "The hull is built from a list of measured and predicted phases of these elements, in the same method. Most of those were relaxed by a learned potential and then loosely by DFT, which in a few left the potential's cell as it was.", "A label such as Cs1 counts that element's sites, in the structure's order.", "The formation energy is relative to bcc Cs and grey Sn.", "The gap in r²SCAN is typically 20 to 30% too narrow, by our tests."], "caution": "Some of these results are doubtful; see the notes after them.", "structure": {"cell": {"a": 14.688}, "sites": [["Cs", "8e", 0.1666, 0.1666, 0.1666], ["Cs", "24i", 0.0655, 0.1414, 0.6638], ["Sn", "8e", 0.429, 0.429, 0.429], ["Sn", "24i", 0.0661, 0.4231, 0.6802]], "relaxed_in": "r²SCAN", "before_relaxation": {"source": "a measured one from the Crystallography Open Database", "space_group": "P-43n", "cell": {"a": 14.447}, "sites": [["Cs", "8e", 0.1679, 0.1679, 0.1679], ["Cs", "24i", 0.0646, 0.1424, 0.665], ["Sn", "8e", 0.4286, 0.4286, 0.4286], ["Sn", "24i", 0.0667, 0.4226, 0.6799]]}}, "values": {"formation_energy_eV_per_atom": -0.419, "energy_above_hull_meV_per_atom": 0, "cohesive_energy_eV_per_atom": 2.39, "band_gap_eV": 1.47, "gap_is_direct": true, "least_direct_gap_eV": 1.47, "density_g_per_cm3": 4.22, "volume_Å3_per_atom": 49.52, "magnetic_order": "none", "formation_energy_with_spin_orbit_eV_per_atom": -0.42, "band_gap_with_spin_orbit_eV": 1.45, "least_direct_gap_with_spin_orbit_eV": 1.45, "dimensions_of_bonding": 3, "is_polar": false, "nearest_neighbours_Å": {"Sn–Sn": 2.94, "Cs–Sn": 3.89}, "neighbours": {"Cs1": "6 Sn (3 at 4.02 and 3 at 4.15 Å) and 6 Cs (3 at 4.24 and 3 at 4.84 Å)", "Cs2": "6 Sn at 3.89 to 4.15 Å and 7 Cs at 4.24 to 5.02 Å", "Sn1": "3 Sn at 2.95 Å and 6 Cs (3 at 4.02 and 3 at 4.03 Å)", "Sn2": "3 Sn (2 at 2.94 and 1 at 2.98 Å) and 6 Cs at 3.89 to 4.15 Å"}, "lowest_mixture_of_other_formulas": [{"formula": "CsSn2", "space_group": "C2/m", "share_of_atoms": 0.536, "formation_energy_eV_per_atom": -0.276, "structure_is_from": "our own calculations"}, {"formula": "Cs9Sn4", "space_group": "P6_3/mmc", "share_of_atoms": 0.464, "formation_energy_eV_per_atom": -0.174, "structure_is_by_analogy": true}], "energy_above_that_mixture_meV_per_atom": -190}, "measured": ["Measured at an unlisted temperature: a = 14.447 Å (Hoch and Röhr, Zeitschrift für anorganische und allgemeine Chemie 628, 1541, 2002; COD 1535391). The relaxed volume is 5.1% larger. In the measured cell, the relaxed fractional coordinates put every atom within 0.04 Å of its measured place.", "Measured: volume 47.12 Å³/atom (diffraction)."], "notes_on_the_results": {"notes": ["Its volume ends 5% larger than in the measured structure from which it began, which is beyond the usual error.", "Another structure of this formula, a measured one (COD 8101632) in space group I4_1/acd, lies 2 meV per atom above the crystal, which counts as a tie, and its volume is about 5% smaller.", "The relaxed crystal is itself among the listed phases, one from the Materials Project, and the Materials Project or the COD lists a sample in its space group.", "No moments survive from a start with parallel spins.", "The band gap is direct, at X. The valence bands are as high at M, to within 0.01 eV."]}, "run_times": {"relaxation_and_ground_state": ["The learned potential PET-MAD, first guess at the structure, which DFT may not use (64 atoms): 12 s on 4 vCPUs (AMD EPYC).", "r²SCAN single point (64 atoms, 4 k-points, spin-polarised): 49 s on 16 vCPUs (Intel Xeon).", "r²SCAN single point (64 atoms, 4 k-points): 92 s on 4 vCPUs (Intel Xeon).", "r²SCAN relaxation, 2 runs (64 atoms): 56 s (3×3×3 k-mesh, 2 steps) and 60 s (4 k-points, 5 steps) on 16 vCPUs (Intel Xeon).", "r²SCAN single point with band energies, 2 runs (64 atoms, 4 k-points): 4.3 min (bands at 22 k-points) and 6.0 min (bands at 33 k-points) on 16 vCPUs (Intel Xeon).", "r²SCAN+SOC single point with band energies (64 atoms, 4 k-points, bands at 4 k-points): 2.7 min on 16 vCPUs (Intel Xeon).", "Together these used 4.3 vCPU-hours."]}}